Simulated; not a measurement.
{"formula": "Rh2Pt8Zn", "space_group": "C2/m", "property": "magnetic moments under pressure", "method": {"name": "r²SCAN, from cells of slightly less and more volume with the shape and atoms relaxed, at 0 K", "program": "dft", "known_error": "In our tests of r²SCAN on three strongly magnetic metals, the net moment's fall with pressure was within 12% of the measured one in two of them, but three times too small in YFe₂, and in 29 crystals whose d ln m/d ln V was 1 or more, another meta-GGA found no magnetic order in half, and typically differed by a factor of two in the rest."}, "notes": ["The values leave out spin–orbit coupling.", "The remaining notes are on the crystal's structure and ground state.", "The magnetic orders were compared without spin–orbit coupling, which is strong on Rh, and can change which is lowest."], "caution": "The crystal's structure or ground state is in some doubt; see the notes after the results.", "values": {"log_moment_slope_with_log_volume": 21.1, "hydrostatic_bulk_modulus_GPa": 248}, "structure": {"cell": {"a": 14.065, "b": 3.898, "c": 6.18, "beta": 105.4}, "sites": [["Rh", "4i", 0.2762, 0, 0.3676], ["Pt", "4i", 0.0926, 0, 0.4466], ["Pt", "4i", 0.1809, 0, 0.9148], ["Pt", "4i", 0.3637, 0, 0.8166], ["Pt", "4i", 0.4544, 0, 0.2714], ["Zn", "2a", 0, 0, 0]], "relaxed_in": "r²SCAN", "starting_structure": "a calculated one from the Alexandria database"}, "ground_state": {"method": "r²SCAN", "program": "dft", "energy_above_hull_meV_per_atom": 18, "magnetic_order": "ferromagnetic", "kind_of_order_is_decided_in_this_method": false}, "notes_on_the_results": {"notes": ["With 2% less and more volume (steps of 0.02 in ln V), and the shape and atoms relaxed, in the same magnetic order, the pressure changes by +5.25 and −4.65 GPa, which is a bulk modulus of 248 GPa. Each 1% of volume changes a by 0.37%, b by 0.28% and c by 0.34%, and the angles too.", "The integral of the spin density's size, which is 0.17 μB per atom, changes by −43.69% when squeezed and by +40.58% when stretched, so d ln m/d ln V is 21.07. The net moment changes by −0.746 and +0.693 μB per formula unit.", "The remaining notes are on the crystal's structure and ground state.", "The magnetic order is undecided, since the lowest states are too close to rank with confidence. DFT often gives a metal weak moments that the real one lacks, so this one's may not be real.", "Spin–orbit coupling takes the ground state's largest spin moment from 0.45 to 0.26 μB."]}, "run_times": {"this_property": ["r²SCAN relaxation in a fixed cell, 11 runs (11 atoms, 600 k-points, spin-polarised): from 86 s to 2.7 min (both of those: 3 steps) on 16 vCPUs (Intel Xeon), summing to 20 min."]}}